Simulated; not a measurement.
{"material": "P6₃/mmc Ti(0001) on Fd-3m Pd₁₃Te₃(111)", "family": "joints between two conductors", "design": {"substrate": "Pd13Te3", "film": "Ti", "fit": 1}, "method": "One abrupt interface between two stoichiometric slabs in vacuum, at 0 K, with the film strained to the substrate. Indices are on the axes of each space group's standard setting. Each crystal was relaxed beforehand in r²SCAN+rVV10 in VASP. The learned potential PET-MAD ranked its faces and endings, and with D3 chose the arrangement, and but for magnetic metals and some other magnets set the film's thinning and inner displacements and each slab's far face, which DFT holds as they are. r²SCAN+rVV10 in our DFT code (PAW, 480 eV, dipole correction) relaxed up to 6 Å on each side of the interface, and the same atoms of each slab alone, for up to three pairs of endings. The values are those of the pair with the highest work of separation less the cost of its two cuts, which is the potential's less what the bare slabs gain in DFT.", "check_against_measurements": {"summary": "The works were compared with published values for 30 pairs. The 6 pairs of solid elements, whose values rest on estimated surface energies, were 0.27 J/m² off (root mean square), but the 24 of a metal on a carbide, nitride or boride, mostly measured as liquid drops and then raised by 28% (the median by which the solid metals' calculated surface energies exceed their liquids' measured surface tensions), were 1.3 J/m² too high on average, and their differences hardly beat predicting none (1.15 against 1.26 J/m²). The work functions of 41 faces, nearly all of elements, were 0.31 eV off, and 0.11 eV too low on average. Works between other compounds, and the distance, are unchecked. About a fifth of the library was added after this comparison: most of its magnets, ordered alloys and semimetals, every crystal of over 24 atoms, and those with Pr, Nd or a noble gas.", "properties": {"work of separation": {"bar": "missed, with an error in a change of 1.18 J/m², against a bar of 0.45 and 1.44 for predicting no change", "least_change_taken_as_resolved": "1.45 J/m²"}, "contact potential": {"bar": "missed, with an error in a change of 0.41 eV, against a bar of 0.30 and 0.82 for predicting no change", "least_change_taken_as_resolved": "0.45 eV"}}}, "warnings": ["Only those faces of Pd₁₃Te₃ that have small cells were tried, so it may have one of lower energy.", "Nothing tests how far the two crystals would react in time, or whether this interface could be grown. Other faces, endings or oxygen contents can give very different values."], "substrate": {"formula": "Pd13Te3", "space_group": "Fd-3m", "lattice_lengths_A": [12.745, 12.745, 12.745], "face": "(111)", "cells_in_the_ending": 1, "outer_planes_before_relaxing": "Pd, Pd₄ at 1.0 Å, Pd₃Te at 1.8 Å, Pd₃Te at 2.8 Å (the cut goes through a plane of Pd₄, and leaves it partly filled, with Pd)", "on_the_relaxed_bare_face": "each element's outermost atom lies at a depth of 0.0 Å for Pd and 1.3 Å for Te", "bare_work_function_eV": 4.69}, "film": {"formula": "Ti", "space_group": "P6_3/mmc", "lattice_lengths_A": [2.93, 2.93, 4.638], "face": "(0001)", "cells_in_the_ending": 1, "outer_planes_before_relaxing": "Ti, Ti at 2.3 Å", "note": "The lattice lengths are the unstrained crystal's, and the bare levels the strained film's.", "bare_work_function_eV": 4.56}, "fit": "9 cells of Ti(0001) on 1 of Pd₁₃Te₃(111), with [1-210] along [10-1], in 70.3 Å² and 109 atoms; the film is strained by +2.5% and +2.5% in the plane and −1.6% along its normal", "values": {"work_of_separation_J_per_m2": 4.42, "shortest_distance_across_A": 2.4, "contact_potential_eV": -0.13}, "standard_errors": {"work_of_separation_J_per_m2": 0.08, "contact_potential_eV": 0.01, "shortest_distance_across_A": 0.04}, "definitions": {"work_of_separation_J_per_m2": "The energy to part the interface into two relaxed slabs, with the film still strained.", "shortest_distance_across_A": "The shortest distance between an atom of the substrate and one of the film.", "contact_potential_eV": "The film's work function less the substrate's, on the bare faces that join.", "standard_errors": "Rough allowances for tied endings, a field in a slab, charge in r²SCAN's bands or a semimetal's gap on the k-mesh. They aren't statistical, and leave out the method's own error."}, "search": ["the learned potential PET-MAD, with D3's dispersion, relaxed 48 placings of 3 pairs of endings, and has a work of separation of 4.85 J/m² for this one", "Pd₁₃Te₃ ends, before relaxing and in one cell of its face, in Pd, Pd₄ at 1.0 Å, Pd₃Te at 1.8 Å, Pd₃Te at 2.8 Å (the cut goes through a plane of Pd₄, and leaves it partly filled, with Pd)", "Ti ends, before relaxing and in one cell of its face, in Ti, Ti at 2.3 Å"], "other_endings": ["in the same DFT with Pd₁₃Te₃ ending in Pd₄, Pd₃Te at 0.8 Å, Pd₃Te at 1.8 Å, Pd₃Te at 2.8 Å, which ranks 0.11 J/m² behind: contact potential −0.10 eV and work of separation 4.27 J/m², with a bare work function of 4.66 eV for Pd₁₃Te₃ and Ti–Pd nearest across (its joined cell's furthest atom, of Pd, moved 0.81 Å)", "in the same DFT with Pd₁₃Te₃ ending in Pd₄, PdTe₃ at 0.9 Å, Pd₄ at 1.8 Å, Pd₄ at 2.9 Å, which ranks 0.61 J/m² behind: contact potential −0.04 eV and work of separation 3.76 J/m², with a bare work function of 4.60 eV for Pd₁₃Te₃ and Ti–Pd nearest across (its joined cell's furthest atom, of Pd, moved 1.60 Å; less sure, for a rearranged joined cell)", "another pair of endings ties with the first, in this ranking or in the potential's alone, so its values could have come first"], "bonding": "shortest distance across 2.40 Å (Ti–Pd, the film's atom first); contacts within 1.17 times their covalent radii and 0.7 Å of both atoms' shortest: Ti–Pd 38.4 per nm² at 2.40–3.06 Å, Ti–Te 4.3 per nm² at 2.98–3.15 Å", "structure": {"cell_A": [[9.012, 0.0, 0.0], [-4.506, 7.804, 0.0], [0.0, 0.0, 38.4]], "symbols": "Pd Pd Pd Pd Te Te Te Pd Pd Pd Pd Pd Pd Pd Pd Pd Pd Pd Te Pd Pd Pd Te Te Pd Pd Pd Pd Pd Pd Pd Pd Pd Pd Pd Pd Te Te Te Pd Pd Pd Pd Pd Pd Pd Pd Pd Pd Pd Te Pd Pd Pd Te Te Pd Pd Pd Pd Pd Pd Pd Pd Ti Ti Ti Ti Ti Ti Ti Ti Ti Ti Ti Ti Ti Ti Ti Ti Ti Ti Ti Ti Ti Ti Ti Ti Ti Ti Ti Ti Ti Ti Ti Ti Ti Ti Ti Ti Ti Ti Ti Ti Ti Ti Ti Ti Ti", "substrate_atoms": 64, "positions_from_the_learned_potential_A": [[-2.19, 6.48, 7.07], [0.0, 2.68, 7.07], [2.2, 6.48, 7.07], [0.0, 0.01, 7.84], [2.29, 3.89, 7.67], [6.73, 3.89, 7.67], [4.51, 0.04, 7.67], [6.69, 1.35, 8.44], [4.51, 5.13, 8.44], [2.33, 1.35, 8.44], [0.0, 5.21, 8.56], [-2.43, 6.61, 9.67], [2.43, 6.61, 9.67], [0.0, 2.4, 9.67], [4.51, 2.6, 9.65], [-0.0, 7.7, 10.3], [2.16, 3.96, 10.3], [-2.15, 3.96, 10.3], [0.0, 0.0, 10.46], [6.75, 1.31, 11.33], [2.27, 1.31, 11.33], [4.51, 5.19, 11.34], [0.0, 5.2, 11.34], [4.51, 2.6, 12.26], [0.0, 2.73, 12.35], [-2.14, 6.44, 12.35], [2.14, 6.44, 12.35], [0.0, 0.0, 12.95], [2.44, 3.79, 13.1], [6.57, 3.79, 13.1], [4.51, 0.22, 13.1], [-0.0, 5.2, 14.1], [6.87, 1.23, 14.19], [4.51, 5.34, 14.19], [2.14, 1.23, 14.19], [4.51, 2.6, 15.02], [-2.25, 6.5, 15.02], [2.25, 6.5, 15.02], [-0.0, 2.6, 15.02], [2.12, 3.95, 15.88], [-0.01, 7.7, 15.89], [-2.11, 3.96, 15.91], [4.51, 7.79, 15.75], [6.63, 1.37, 17.01], [2.34, 1.37, 17.05], [4.51, 4.96, 16.81], [0.03, 5.25, 17.13], [-0.07, 2.63, 17.71], [-2.35, 6.49, 17.73], [2.37, 6.52, 17.68], [4.5, 2.58, 17.7], [2.19, 3.82, 18.81], [6.64, 3.77, 18.92], [4.59, 0.12, 18.85], [0.04, 0.13, 18.37], [-0.24, 5.31, 19.67], [4.32, 5.38, 19.42], [6.56, 1.38, 20.49], [2.25, 1.09, 20.0], [4.3, 2.87, 20.4], [-2.52, 6.25, 20.53], [2.03, 6.35, 20.43], [0.17, 2.86, 20.47], [4.29, 7.78, 20.94], [1.16, 4.88, 31.33], [1.17, 6.62, 29.2], [1.17, 4.89, 26.87], [1.07, 6.54, 24.65], [1.06, 4.85, 22.34], [2.66, 7.48, 31.33], [7.18, 1.42, 29.2], [2.67, 7.49, 26.87], [7.05, 1.46, 24.77], [2.37, 7.54, 22.66], [-0.34, 2.28, 31.33], [-0.33, 4.02, 29.2], [-0.33, 2.29, 26.87], [-0.35, 3.96, 24.62], [-0.44, 1.99, 22.65], [4.17, 4.88, 31.33], [4.18, 6.62, 29.2], [4.17, 4.89, 26.87], [4.15, 6.7, 24.63], [4.2, 5.11, 22.04], [-3.34, 7.48, 31.33], [1.17, 1.42, 29.2], [-3.34, 7.49, 26.87], [1.27, 1.54, 24.7], [-2.98, 7.57, 22.7], [2.66, 2.28, 31.33], [2.67, 4.02, 29.2], [2.67, 2.29, 26.87], [2.8, 4.09, 24.47], [2.55, 2.39, 22.24], [-1.84, 4.88, 31.33], [-1.83, 6.62, 29.2], [-1.83, 4.89, 26.87], [-1.68, 6.45, 24.62], [-1.69, 4.7, 22.26], [-0.34, 7.48, 31.33], [4.18, 1.42, 29.2], [-0.33, 7.49, 26.87], [4.03, 1.2, 24.38], [-0.29, 7.7, 21.57], [5.67, 2.28, 31.33], [5.68, 4.02, 29.2], [5.68, 2.29, 26.87], [5.62, 4.22, 24.54], [5.57, 2.4, 22.54]], "relaxed_positions_A": [[-2.19, 6.48, 7.07], [0.0, 2.68, 7.07], [2.2, 6.48, 7.07], [0.0, 0.01, 7.84], [2.29, 3.89, 7.67], [6.73, 3.89, 7.67], [4.51, 0.04, 7.67], [6.69, 1.35, 8.44], [4.51, 5.13, 8.44], [2.33, 1.35, 8.44], [0.0, 5.21, 8.56], [-2.43, 6.61, 9.67], [2.43, 6.61, 9.67], [0.0, 2.4, 9.67], [4.51, 2.6, 9.65], [-0.0, 7.7, 10.3], [2.16, 3.96, 10.3], [-2.15, 3.96, 10.3], [0.0, 0.0, 10.46], [6.75, 1.31, 11.33], [2.27, 1.31, 11.33], [4.51, 5.19, 11.34], [0.0, 5.2, 11.34], [4.51, 2.6, 12.26], [0.0, 2.73, 12.35], [-2.14, 6.44, 12.35], [2.14, 6.44, 12.35], [0.0, 0.0, 12.95], [2.44, 3.79, 13.1], [6.57, 3.79, 13.1], [4.51, 0.22, 13.1], [0.0, 5.2, 14.1], [6.87, 1.23, 14.19], [4.51, 5.34, 14.19], [2.14, 1.23, 14.19], [4.51, 2.6, 15.02], [-2.25, 6.5, 15.02], [2.25, 6.5, 15.02], [0.0, 2.6, 15.02], [2.14, 3.93, 15.84], [-0.02, 7.68, 15.88], [-2.06, 3.99, 15.94], [4.49, 7.79, 15.74], [6.59, 1.36, 16.97], [2.36, 1.34, 17.07], [4.53, 4.92, 16.83], [0.13, 5.28, 17.21], [-0.12, 2.66, 17.66], [-2.32, 6.39, 17.73], [2.48, 6.55, 17.69], [4.51, 2.55, 17.76], [2.23, 3.78, 18.66], [6.64, 3.73, 18.95], [4.61, 0.07, 18.86], [0.17, 0.18, 18.34], [-0.27, 5.29, 19.77], [4.28, 5.36, 19.46], [6.49, 1.36, 20.52], [2.36, 1.04, 20.16], [4.27, 2.93, 20.5], [-2.56, 6.22, 20.57], [2.03, 6.35, 20.44], [0.33, 2.84, 20.42], [4.27, 7.84, 20.86], [1.11, 4.91, 31.37], [1.12, 6.66, 29.24], [1.12, 4.92, 26.92], [0.99, 6.64, 24.63], [1.06, 4.88, 22.4], [2.61, 7.52, 31.37], [7.13, 1.45, 29.24], [2.62, 7.52, 26.92], [7.1, 1.51, 24.78], [2.51, 7.53, 22.68], [-0.39, 2.31, 31.37], [-0.38, 4.06, 29.24], [-0.39, 2.32, 26.92], [-0.37, 3.99, 24.66], [-0.43, 2.1, 22.58], [4.11, 4.91, 31.37], [4.12, 6.66, 29.24], [4.12, 4.92, 26.92], [4.13, 6.65, 24.71], [4.17, 5.07, 22.17], [-3.4, 7.52, 31.37], [1.12, 1.45, 29.24], [-3.39, 7.52, 26.92], [1.17, 1.55, 24.73], [-3.15, 7.55, 22.7], [2.61, 2.31, 31.37], [2.62, 4.06, 29.24], [2.62, 2.32, 26.92], [2.72, 4.15, 24.54], [2.55, 2.4, 22.35], [-1.89, 4.91, 31.37], [-1.89, 6.66, 29.24], [-1.89, 4.92, 26.92], [-1.73, 6.57, 24.65], [-1.77, 4.76, 22.42], [-0.39, 7.52, 31.37], [4.12, 1.45, 29.24], [-0.39, 7.52, 26.92], [4.05, 1.33, 24.53], [-0.28, 7.71, 21.78], [5.62, 2.31, 31.37], [5.62, 4.06, 29.24], [5.62, 2.32, 26.92], [5.56, 4.19, 24.62], [5.6, 2.38, 22.56]], "largest_force_eV_per_A": 0.042}, "run_times": ["structure search with the learned potential PET-MAD and D3 (109 atoms): 169 s on 16 vCPUs (Intel Xeon).", "r²SCAN+rVV10 relaxation of a slab in our DFT code, 7 runs (45 to 109 atoms): 66 to 801 s each on 16 vCPUs (AMD EPYC, Intel Xeon).", "r²SCAN+rVV10 single point of a slab in our DFT code, 7 runs (45 to 109 atoms): 40 to 322 s each on 16 vCPUs (AMD EPYC)."]}